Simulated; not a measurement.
{"formula": "YRu2RhB", "space_group": "P4/mmm", "property": "relaxed structure and formation energy", "method": {"name": "r²SCAN", "program": "dft", "known_error": "On alloys and other crystals with few anions or none in our tests, it missed measured formation enthalpies by 0.05 eV per atom and volumes by 1.5% on average. Its competing phases and elements may have used any of our builds. Put on one zero, their energies agreed within 0.13 meV per atom in nine of ten, but about one magnetic run in fifty ended in another state."}, "notes": ["A learned potential took the relaxation's first steps, and DFT finished it. No distortion of lower symmetry was looked for, except any that an order of spins or orbitals brings, so the crystal may be unstable against one.", "The hull is built from a list of measured and predicted phases of these elements, in the same method. Most of those were relaxed by a learned potential and then loosely by DFT, which in a few left the potential's cell as it was.", "In our tests the cohesive energies of 22 transition metals missed by 0.4 eV per atom on average, and a compound carries its elements' errors in proportion.", "The states at the Fermi level are averaged over about 0.1 eV.", "The formation energy is relative to hcp Y (ferromagnetic in r²SCAN, unlike the real metal; the moments lower that metal by about 40 meV per Y atom), hcp Ru, fcc Rh and α-rhombohedral B.", "Our list of phases has no other structure of this formula, so none was compared."], "values": {"formation_energy_eV_per_atom": -0.479, "energy_above_hull_meV_per_atom": 73, "cohesive_energy_eV_per_atom": 6.15, "band_gap_eV": 0.0, "states_at_fermi_level_per_eV_per_atom": 0.56, "unenhanced_sommerfeld_coefficient_mJ_per_K2_per_mol_of_atoms": 1.31, "density_g_per_cm3": 9.23, "volume_Å3_per_atom": 14.56, "magnetic_order": "none", "dimensions_of_bonding": 3, "is_polar": false, "nearest_neighbours_Å": {"Rh–B": 2.08, "Ru–B": 2.09, "Y–Ru": 2.95}, "neighbours": {"Y": "8 Ru at 2.95 Å and 4 Rh at 2.96 Å [cuboctahedron]", "Ru": "2 B at 2.09 Å (180° apart), 4 Y at 2.95 Å, 4 Rh at 2.95 Å and 4 Ru at 2.96 Å", "Rh": "2 B at 2.08 Å (180° apart), 8 Ru at 2.95 Å and 4 Y at 2.96 Å", "B": "2 Rh at 2.08 Å and 4 Ru at 2.09 Å [BRh₂Ru₄ octahedron]"}, "lowest_mixture_of_other_formulas": [{"formula": "YRu2B2", "space_group": "Fddd", "share_of_atoms": 0.4, "formation_energy_eV_per_atom": -0.617, "structure_is_by_analogy": true}, {"formula": "Ru", "share_of_atoms": 0.24}, {"formula": "YRh3B", "space_group": "Pm-3m", "share_of_atoms": 0.2, "formation_energy_eV_per_atom": -0.828, "structure_is_from": "the Materials Project"}, {"formula": "YRh", "space_group": "Pm-3m", "share_of_atoms": 0.16, "formation_energy_eV_per_atom": -0.874, "structure_is_from": "the Materials Project"}], "energy_above_that_mixture_meV_per_atom": 73}, "structure": {"cell": {"a": 4.184, "c": 4.16}, "sites": [["Y", "1a", 0, 0, 0], ["Ru", "2e", 0, 0.5, 0.5], ["Rh", "1c", 0.5, 0.5, 0], ["B", "1d", 0.5, 0.5, 0.5]], "relaxed_in": "r²SCAN", "before_relaxation": {"source": "a calculated one from the Alexandria database", "space_group": "P4/mmm", "cell": {"a": 4.215, "c": 4.195}, "sites": [["Y", "1a", 0, 0, 0], ["Ru", "2e", 0, 0.5, 0.5], ["Rh", "1c", 0.5, 0.5, 0], ["B", "1d", 0.5, 0.5, 0.5]]}}, "notes_on_the_results": {"notes": ["No lower state came from starting with parallel or opposed spins."]}, "run_times": {"relaxation_and_ground_state": ["The learned potential PET-MAD, first guess at the structure, which DFT may not use (5 atoms): 12 s on 4 vCPUs (Intel Xeon).", "r²SCAN single point, 11 runs: from 5 s (5 atoms, 128 k-points, spin-polarised) to 21 s (10 atoms, 6×6×6 k-mesh, spin-polarised, light settings) on 4 vCPUs, summing to 2.3 min.", "r²SCAN relaxation (5 atoms, 490 k-points, 5 steps): 10 s on 4 vCPUs (AMD EPYC).", "r²SCAN single point with band energies (5 atoms, 588 k-points, bands at 270 k-points): 23 s on 4 vCPUs (Intel Xeon).", "Together these used 12 vCPU-minutes."]}}